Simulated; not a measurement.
{"formula": "Cu2NbGe", "space_group": "P4/mmm", "property": "electric field gradients and quadrupole couplings", "method": {"name": "r²SCAN", "program": "dft", "known_error": "In our tests on 74 crystals, 83 quadrupole couplings of various elements lay typically 10% from the measured ones, and within 25% four times in five, though small ones can be far off."}, "notes": ["The gradients are for atoms at rest. Vzz is the tensor's principal value of largest size. A coupling is the size of eQVzz/h, for the isotope's tabulated quadrupole moment Q (Stone, IAEA, INDC(NDS)-0833, 2021)."], "caution": "Some of these results are doubtful; see the notes after them.", "values": {"sites": {"Cu": {"Vzz_1e21_V_per_m2": -3.67, "asymmetry": 0.57, "Vzz_axis": "at right angles to c", "isotope": "63Cu", "quadrupole_coupling_size_MHz": 19.5, "highest_NQR_line_MHz": 10.3}, "Nb": {"Vzz_1e21_V_per_m2": -4.11, "asymmetry": 0.0, "isotope": "93Nb", "quadrupole_coupling_size_MHz": 31.8, "highest_NQR_line_MHz": 5.3}, "Ge": {"Vzz_1e21_V_per_m2": 15.0, "asymmetry": 0.0, "isotope": "73Ge", "quadrupole_coupling_size_MHz": 71.0, "highest_NQR_line_MHz": 11.8}}}, "structure": {"cell": {"a": 3.743, "c": 4.012}, "sites": [["Cu", "2e", 0, 0.5, 0.5], ["Nb", "1a", 0, 0, 0], ["Ge", "1c", 0.5, 0.5, 0]], "relaxed_in": "r²SCAN", "starting_structure": "a calculated one from the Alexandria database"}, "ground_state": {"method": "r²SCAN", "program": "dft", "energy_above_hull_meV_per_atom": 124, "magnetic_order": "none"}, "notes_on_the_results": {"notes": ["By Löwdin's projections, Cu's d orbitals hold 9.69 electrons, and dxy + dx²−y² − (dxz + dyz)/2 − dz² is +0.01, with z along the axis of Vzz. These counts move charge from anions to cations, so they compare only between sites with like neighbours, and to about 0.03 electron. A positive imbalance makes Vzz more positive, but uneven p orbitals, which aren't counted, often outweigh it.", "At Nb and Ge, a coarser mesh of k-points may change the gradient by up to a quarter, or by 0.04 × 10²¹ V/m² where it is small."]}, "run_times": {"this_property": ["r²SCAN single point with electric field gradients (4 atoms, 17,100 k-points): 21 s on 16 vCPUs (Intel Xeon).", "r²SCAN single point with electric field gradients (4 atoms, 6,776 k-points): 30 s on 4 vCPUs (Intel Xeon).", "r²SCAN single point (4 atoms, 3,564 k-points): 13 s on 4 vCPUs (AMD EPYC).", "Together these used 8.5 vCPU-minutes."]}}